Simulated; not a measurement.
{"formula": "La6CoPd2", "space_group": "P2_1/c", "property": "magnetic moments under pressure", "method": {"name": "r²SCAN, from cells of slightly less and more volume with the shape and atoms relaxed, at 0 K", "program": "dft", "known_error": "In our tests of r²SCAN on three strongly magnetic metals, the net moment's fall with pressure was within 12% of the measured one in two of them, but three times too small in YFe₂, and in 29 crystals whose d ln m/d ln V was 1 or more, another meta-GGA found no magnetic order in half, and typically differed by a factor of two in the rest."}, "notes": ["The remaining notes are on the crystal's structure and ground state.", "r²SCAN puts the magnetic metals Cr, Fe and Co too low in energy beside many of their compounds, so one that has been made can seem unstable, most of all where that element is among its competing phases."], "caution": "The crystal's structure or ground state is in some doubt; see the notes after the results.", "structure": {"cell": {"a": 6.89, "b": 7.539, "c": 12.288, "beta": 120.7}, "sites": [["La", "4e", 0.1029, 0.0414, 0.2501], ["La", "4e", 0.2439, 0.68, 0.0707], ["La", "4e", 0.3694, 0.1757, 0.0613], ["Co", "2a", 0, 0, 0], ["Pd", "4e", 0.3234, 0.1117, 0.7703]], "relaxed_in": "r²SCAN", "starting_structure": "a calculated one from the Alexandria database"}, "values": {"log_moment_slope_with_log_volume": 4.39, "hydrostatic_bulk_modulus_GPa": 33.8}, "ground_state": {"method": "r²SCAN", "program": "dft", "energy_above_hull_meV_per_atom": 38, "magnetic_order": "ferromagnetic", "kind_of_order_is_decided_in_this_method": false}, "notes_on_the_results": {"notes": ["With 2% less and more volume (steps of 0.02 in ln V), and the shape and atoms relaxed, in the same magnetic order, the pressure changes by +0.70 and −0.65 GPa, which is a bulk modulus of 33.8 GPa. Each 1% of volume changes a by 0.33%, b by 0.27% and c by 0.35%, and the angles too.", "The integral of the spin density's size, which is 0.17 μB per atom, changes by −8.16% when squeezed and by +9.38% when stretched, so d ln m/d ln V is 4.39. The net moment changes by −0.078 and +0.084 μB per formula unit.", "The remaining notes are on the crystal's structure and ground state.", "The magnetic order is undecided, since a rougher run with opposed spins, which are slight within the atomic spheres, ended near or below parallel spins and wasn't followed up. DFT often gives a metal weak moments that the real one lacks, so this one's may not be real."]}, "run_times": {"this_property": ["r²SCAN relaxation in a fixed cell, 10 runs (18 atoms, 168 k-points, spin-polarised): from 5.2 min (3 steps) to 16 min (4 steps) on 16 vCPUs, summing to 2.1 h."]}}